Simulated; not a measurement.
{"material": "A free film of non-polar orthorhombic (Pbcn) Hf0.5Zr0.5O2 with (100) faces, 6 layers of cations thick, at its crystal's own lattice, with 1 × (H2O taken up) on each face of the cell", "series": ["A free film of Hf0.5Zr0.5O2 with faces that come from the fluorite cube's {100}, 6 layers of cations thick, at its crystal's own lattice, with 1 × (H2O taken up) on each face of the cell. What changes is the phase and its face.", "A free film of non-polar orthorhombic (Pbcn) Hf0.5Zr0.5O2 with (100) faces, 6 layers of cations thick, at its crystal's own lattice, with both faces ended alike. What changes is the ending.", "A free film of a compound in the phase non-polar orthorhombic (Pbcn) with (100) faces, 6 layers of cations thick, at its crystal's own lattice, with 1 × (H2O taken up) on each face of the cell. What changes is the compound.", "A free film of non-polar orthorhombic (Pbcn) Hf0.5Zr0.5O2 with (100) faces, 6 layers of cations thick, at its crystal's own lattice, with n × (H2O taken up) on each face of the cell. What changes is the number n."], "method": "Plane-wave PAW DFT in VASP 6.6.1, with static nuclei and a 600 eV cutoff, on a neutral periodic film of Zr6Hf6O26H4 with 14 Å of vacuum and a dipole correction. It was cut from the crystal's r²SCAN+rVV10 structure (indexed on a cell of 4.949, 5.694 and 5.209 Å at 90.0°, 90.0° and 90.0°), with a face of 5.209 × 5.694 Å at 90.0°. Hf and Zr fill alternate planes, which cross the film. Energies are on a 2×2 k-mesh that is shifted off Γ. Levels are on a 2×2 one with Γ, which can miss a band's edge, and so are HSE06's energies, as differences from r²SCAN+rVV10's. One-shot HSE06 is HSE06's energy and levels on r²SCAN+rVV10's orbitals, without self-consistency. There is no vibrational energy, substrate or electrode. The learned potential PET-MAD, with an electrostatic term of ours, relaxed 453 arrangements of a face on 1 cut of the crystal, with the inside held, and then 42 whole films. It also relaxed 19 starts made from the forms that like films take at another thickness or strain, in a smaller cell or in a like compound, or from its own with Hf and Zr exchanged. This film comes from such a start. With steps from PET-MAD, r²SCAN+rVV10 relaxed 4 structures, and this is the lowest that keeps the phase. The others ended +0.51, +0.53 and +0.55 eV from it. No larger cell was searched, and no other phase unless this film or a like one fell into it. Every atom was free, with no symmetry. The other functionals' values are single points on that structure and on its crystal's. By our own marks, a film keeps its phase if at most a twentieth of its middle layers' bonds break, as few are new, and as vectors they lie within 0.35 Å of the crystal's on average. A bond that moves by over 1.2 Å counts as broken.", "known_errors": ["r²SCAN+rVV10's adsorption energies of water, with no vibrations, against 10 heats measured on oxides' powders: 39% off on average (our mark is 25%), and 10 are too large in size; the changes between them are 59% off (mark 50%), and 26 of 33 go the right way. This missed our marks.", "r²SCAN+rVV10's adsorption energies of water and ammonia, with no vibrations, against 6 from thermal desorption off single faces of TiO2 and MgO: 24% off on average (our mark is 25%), and 5 are too large in size; the changes between them are 40% off (mark 50%), and 6 of 6 go the right way. This met our marks.", "r²SCAN+rVV10's surface energies with water, against 7 measured on powders: 62% off on average (our mark is 25%), and 0 are too large in size; the changes between them are 92% off (mark 50%), and 13 of 17 go the right way. This missed our marks.", "The crystals' ionisation energies in HSE06, one-shot or self-consistent, against 9 from photoemission on oxides and GaN: 7% off on average (our mark is 10%), and 3 are too large in size; the changes between them are 71% off (mark 50%), and 24 of 27 go the right way. This missed our marks.", "A search with twice the effort, from another seed, found a lower form, by over 0.02 J/m², in 3 of 34 films with an ending or moved ions that keep their phase. The largest gain was 0.09 J/m², or 8% of their mean surface energy.", "The records give the forms so found, but a film with no such start may have missed as much.", "With hydrogen on the faces, the levels depend on which of several nearly tied arrangements is lowest. In 33 of our first 94 watered films with several forms, those within 0.1 eV of each other differed by over 0.5 eV in the vacuum's step, and by up to 1.9 eV, or 30% of an ionisation energy.", "In PBEsol, Quantum ESPRESSO's energies for each area differ from VASP's by 1.1% on average, in 82 of our bare films.", "On average over the 306 of our bare Hf0.5Zr0.5O2 films that had both, one-shot HSE06 differs from self-consistent HSE06 by 0.2% in the energy for each area, +0.05 eV (+0.6%) in the ionisation energy and +0.13 eV (+2.4%) in the gap."], "doubts": ["It was cut through a plane of cations, which left at least one face grooved or stepped, with its outer plane only partly filled. Its layers here are equal groups of cations in order of their heights as cut, and one may span two planes.", "Some of these results are doubtful; see the notes after them."], "thickness_at_the_crystal's_density_nm": 1.48, "r²SCAN+rVV10_phase": "Of the 42 bonds that its middle has as cut, it has broken 0, and it has made 0 new. As vectors they lie 0.05 Å from the crystal's. The coordination there is 5.8. So it keeps its phase.", "energies": {"about": "The film's energy over that of its crystal and the gases, for the area of its two faces, so it's their mean. The cell takes up 2 H2O, as free molecules at 0 K.", "surface_energy_J_per_m2": {"r²SCAN+rVV10": 0.921, "r²SCAN": 0.752, "PBEsol": 0.632, "LDA": 0.679, "one-shot HSE06": 0.661, "HSE06": 0.656, "spread_as_percent_of_the_main_value": 31}, "the_compound's_usual_phase": "monoclinic (P2₁/c)", "the_film's_energy_over_that_phase's_crystal_and_the_gases_meV_per_cation": {"r²SCAN+rVV10": 416.0, "r²SCAN": 339.4, "PBEsol": 341.3, "LDA": 403.8, "one-shot HSE06": 286.2, "HSE06": 286.6}, "its_own_crystal's_part_of_that_meV_per_cation": {"r²SCAN+rVV10": 131.9, "r²SCAN": 107.4, "PBEsol": 146.2, "LDA": 194.4, "one-shot HSE06": 82.2, "HSE06": 84.1}, "coverage": "3.37 × (H2O taken up) per nm²", "energy_of_the_change_from_the_bare_film_eV": {"for": "each (H2O taken up)", "r²SCAN+rVV10": -2.475, "r²SCAN": -2.375, "PBEsol": -2.27, "LDA": -2.555, "one-shot HSE06": -2.268, "HSE06": -2.266, "methods_agree_on_the_sign": "yes"}}, "r²SCAN+rVV10_stress": {"about": "The film's stress beyond its crystal's, as the mean of its two faces. It's positive where a face would shrink, and x is along the cell's first axis.", "surface_stress_N_per_m": {"xx": -1.14, "yy": 0.51, "xy": -1.11}}, "levels_eV": {"the_top's_vacuum_over_the_bottom's": {"r²SCAN+rVV10": 0.03, "r²SCAN": 0.03, "PBEsol": 0.02, "LDA": 0.03, "HSE06": 0.05}, "about_the_edges": "Against the vacuum beside each face. The film's own edges are its last filled and first empty levels, wherever in the film they lie. The crystal's edges are those of the bulk, placed by the mean potential at the middle layers' cations, so they leave out surface states and confinement.", "the_film's_own_edges": {"r²SCAN+rVV10": {"top": {"ionisation_energy": 6.58, "electron_affinity": 1.58}, "bottom": {"ionisation_energy": 6.55, "electron_affinity": 1.55}, "gap": 5.0}, "one-shot HSE06": {"top": {"ionisation_energy": 7.33, "electron_affinity": 1.08}, "bottom": {"ionisation_energy": 7.3, "electron_affinity": 1.05}, "gap": 6.25}, "HSE06": {"top": {"ionisation_energy": 7.37, "electron_affinity": 1.22}, "bottom": {"ionisation_energy": 7.32, "electron_affinity": 1.18}, "gap": 6.15}}, "the_crystal's_edges": {"r²SCAN+rVV10": {"top": {"ionisation_energy": 6.7, "electron_affinity": 1.51}, "bottom": {"ionisation_energy": 6.67, "electron_affinity": 1.48}, "gap": 5.19}, "one-shot HSE06": {"top": {"ionisation_energy": 7.45, "electron_affinity": 1.05}, "bottom": {"ionisation_energy": 7.42, "electron_affinity": 1.02}, "gap": 6.4}, "HSE06": {"top": {"ionisation_energy": 7.5, "electron_affinity": 1.2}, "bottom": {"ionisation_energy": 7.45, "electron_affinity": 1.16}, "gap": 6.29}}, "change_in_the_crystal's_ionisation_energy_from_the_bare_film_as_the_faces'_mean": {"r²SCAN+rVV10": -1.25, "one-shot HSE06": -1.25, "HSE06": -1.21, "methods_agree_on_the_sign": "yes"}}, "r²SCAN+rVV10_structure": {"about": "Coordinations are Hoppe's effective ones, with their weighted bond lengths. An anion's charge is Bader's, with its hydrogens'. A face's anions are those down to 1.2 Å under its outer layer of cations.", "space_group_within_0.05_A": "P1", "its_cut_leaves_two_like_faces": true, "the_crystal": {"coordination": 5.8, "bond_A": 2.089, "bader_charge_e": 2.68, "anions": ["8 O on 3 cations at 2.10 Å, -1.34 e"]}, "layers_of_cations_from_the_top": {"coordination": [5.3, 5.9, 5.8, 5.9, 5.8, 5.3], "bond_A": [2.051, 2.088, 2.097, 2.083, 2.103, 2.051], "bader_charge_e": [2.62, 2.66, 2.69, 2.66, 2.69, 2.62]}, "each_face's_anions_and_any_foreign_ones_inside": {"top": ["1 O on 2 cations at 2.01 Å, -1.28 e", "2 O on 3 cations at 2.08 Å, -1.29 e", "1 OH on 1 cation at 1.94 Å, -0.66 e", "1 OH on 2 cations at 2.13 Å, -0.69 e"], "bottom": ["1 O on 2 cations at 2.01 Å, -1.28 e", "2 O on 3 cations at 2.09 Å, -1.30 e", "1 OH on 1 cation at 1.95 Å, -0.67 e", "1 OH on 2 cations at 2.15 Å, -0.70 e"]}, "cell_A": [[5.209, 0.0, 0.0], [0.0, 5.694, 0.0], [0.0, 0.0, 33.6]], "fractional_positions": {"H": "0.4108 0.7864 0.7915; 0.9189 0.0667 0.6936; 0.0885 0.9414 0.3068; 0.5787 0.2139 0.2085", "O": "0.3151 0.7580 0.7678; 0.1075 0.0733 0.6911; 0.5113 0.4821 0.6869; 0.6047 0.9403 0.6837; 0.0447 0.5908 0.6822; 0.9209 0.3790 0.6181; 0.4175 0.5947 0.6131; 0.4199 0.1045 0.6080; 0.9258 0.8927 0.6059; 0.5734 0.8999 0.5410; 0.0736 0.1035 0.5402; 0.0735 0.6008 0.5345; 0.5742 0.3979 0.5333; 0.9296 0.4009 0.4670; 0.4237 0.6039 0.4669; 0.4245 0.1022 0.4606; 0.9301 0.8982 0.4601; 0.0773 0.1103 0.3943; 0.5797 0.8956 0.3939; 0.5797 0.4066 0.3871; 0.0812 0.6228 0.3835; 0.4000 0.0665 0.3188; 0.9553 0.4137 0.3185; 0.4841 0.5271 0.3143; 0.8998 0.9312 0.3084; 0.6728 0.2501 0.2321", "Hf": "0.3221 0.7726 0.7102; 0.2554 0.3206 0.6501; 0.2505 0.8219 0.5736; 0.2499 0.3207 0.5006; 0.2524 0.8220 0.4265; 0.2509 0.3252 0.3545", "Zr": "0.7477 0.6869 0.6468; 0.7485 0.1880 0.5745; 0.7503 0.6892 0.5003; 0.7491 0.1878 0.4273; 0.7441 0.6913 0.3503; 0.6755 0.2340 0.2902"}}, "notes_on_the_results": {"doubts": ["It lies on another cut of the crystal than the one that breaks the fewest bonds, on which it ended higher or left its phase. Like films may lie on either cut, and a difference between them can be mainly due to that.", "The bare film that its change counts from lies on another cut of the crystal, so that change includes rearranging the film from one cut to the other.", "The bare film that its change counts from is only metastable, 0.41 J/m² over one that has left the phase, in r²SCAN+rVV10."]}, "run_times": ["a crystal's r²SCAN+rVV10 relaxation in VASP, with steps from PET-MAD, 2 runs (12 atoms): 255 to 406 s each on 16 vCPUs (AMD EPYC).", "a search of the faces with the learned potential PET-MAD, 5 runs (36 to 42 atoms): 130 to 244 s each on 16 vCPUs (AMD EPYC, Intel Xeon).", "a film's r²SCAN+rVV10 relaxation in VASP, with steps from PET-MAD, 9 runs (36 to 42 atoms): 326 to 1,263 s each on 16 vCPUs (AMD EPYC, Intel Xeon).", "relaxations with the learned potential PET-MAD, 8 runs (36 to 42 atoms): 27 to 71 s each on 8 vCPUs (AMD EPYC, Intel Xeon).", "a film's single points in VASP, in r²SCAN+rVV10, r²SCAN, PBEsol and the LDA, with Bader's charges by critic2, 2 runs (36 to 42 atoms): 658 to 864 s each on 16 vCPUs (AMD EPYC, Intel Xeon).", "a film's one-shot HSE06 single point in VASP, after one in r²SCAN+rVV10, 2 runs (36 to 42 atoms): 556 to 562 s each on 16 vCPUs (AMD EPYC).", "a film's HSE06 single point in VASP, after one in r²SCAN+rVV10, 2 runs (36 to 42 atoms): 2,130 to 2,638 s each on 32 vCPUs (AMD EPYC, Intel Xeon).", "a crystal's single points in VASP, in r²SCAN+rVV10, r²SCAN, PBEsol and the LDA, with Bader's charges by critic2 (12 atoms): 195 s on 8 vCPUs (AMD EPYC).", "a crystal's one-shot HSE06 single point in VASP, after one in r²SCAN+rVV10, 3 runs (12 atoms): 107 to 210 s each on 8 vCPUs (AMD EPYC, Intel Xeon).", "a crystal's HSE06 single point in VASP, after one in r²SCAN+rVV10 (12 atoms): 754 s on 16 vCPUs (AMD EPYC).", "a crystal's single points in VASP, in r²SCAN+rVV10, r²SCAN, PBEsol and the LDA, with Bader's charges by critic2, 2 runs (12 atoms): 199 to 322 s each on 16 vCPUs (AMD EPYC, Intel Xeon).", "a crystal's HSE06 single point in VASP, after one in r²SCAN+rVV10, 2 runs (12 atoms): 631 to 929 s each on 32 vCPUs (AMD EPYC, Intel Xeon).", "a molecule's r²SCAN+rVV10 relaxation in VASP, and its single points in the other functionals (3 atoms): 457 s on 16 vCPUs (AMD EPYC)."]}